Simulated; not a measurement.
{"material": "amorphous Fe₅₆B₃₁Sc₁₃", "nominal_atomic_percent": {"B": 31.0, "Fe": 56.0, "Sc": 13.0}, "how_its_cells_were_made": "The learned potential PET-OMat-S 1.0 cooled 4 melts of about 100 atoms (starting temperature 2500 to 3000 K) at 68 to 82 K/ps, with its pressure corrected to DFT's, to 45% of their starting temperature, and then to 300 K in a few ps. VASP, in r²SCAN at one k-point, with collinear spin from a ferromagnetic start, then relaxed each glass's atoms and volume at 0 K. So fast a quench leaves more disorder than a real glass has, and the composition may really crystallise or unmix.", "cell": "Number 3 of 4. One cell's values scatter about the glass's.", "atoms_in_the_cell": {"B": 31, "Fe": 56, "Sc": 13}, "structure": {"method": "A learned potential's quench, relaxed in r²SCAN by VASP.", "cubic_cell_side_angstrom": 10.379, "positions_angstrom": {"B": [[6.07, 1.16, 9.74], [4.52, 0.59, 0.17], [7.65, 5.6, 6.99], [7.75, 9.68, 3.76], [2.99, 7.23, 0.77], [10.06, 7.17, 8.84], [6.72, 3.5, 1.27], [1.5, 1.94, 5.51], [10.02, 0.61, 9.06], [6.08, 10.05, 0.38], [10.18, 10.21, 6.09], [3.62, 9.0, 7.55], [5.24, 7.7, 4.27], [9.52, 2.98, 7.35], [6.12, 6.34, 1.82], [4.47, 1.7, 9.13], [5.49, 6.16, 9.05], [6.74, 5.23, 8.4], [5.08, 0.66, 4.29], [5.54, 4.05, 4.67], [6.89, 5.02, 5.53], [2.26, 9.46, 4.52], [9.11, 0.03, 4.73], [9.24, 1.09, 0.19], [7.88, 2.99, 2.5], [6.61, 9.99, 6.86], [3.35, 4.03, 1.17], [9.37, 7.98, 10.18], [2.4, 4.21, 7.89], [2.3, 5.27, 6.53], [10.02, 8.03, 1.37]], "Fe": [[3.01, 2.1, 7.22], [8.32, 9.05, 6.07], [0.1, 6.68, 3.01], [6.1, 7.83, 0.09], [6.95, 5.28, 0.17], [6.17, 9.25, 4.92], [8.5, 0.84, 7.08], [0.47, 5.32, 7.97], [4.22, 9.13, 1.02], [3.86, 7.82, 9.32], [5.04, 9.92, 8.76], [6.42, 3.27, 9.38], [6.06, 1.49, 7.65], [3.06, 0.95, 4.69], [4.28, 7.12, 2.45], [4.12, 9.33, 3.62], [7.08, 1.0, 5.11], [5.07, 4.51, 2.27], [5.91, 2.46, 3.15], [5.79, 5.87, 4.02], [8.61, 1.23, 3.09], [0.73, 0.55, 4.14], [8.13, 9.61, 1.32], [1.0, 3.58, 6.45], [10.17, 9.24, 7.96], [7.28, 1.5, 0.96], [0.69, 5.93, 5.3], [6.0, 0.17, 2.52], [8.46, 2.11, 8.99], [3.36, 3.37, 9.49], [5.05, 2.28, 5.5], [8.94, 3.19, 0.78], [1.22, 7.74, 10.2], [0.51, 1.3, 7.36], [8.69, 4.5, 8.66], [1.35, 3.64, 1.31], [4.59, 10.3, 6.34], [4.93, 2.62, 0.71], [9.2, 4.63, 5.99], [2.19, 5.43, 9.92], [4.45, 5.78, 0.38], [7.43, 3.27, 6.86], [6.4, 8.27, 2.65], [9.58, 2.08, 5.38], [10.35, 9.78, 0.24], [0.4, 8.44, 5.1], [0.26, 1.33, 1.75], [7.64, 3.41, 4.47], [9.32, 7.02, 6.94], [3.54, 5.97, 8.07], [9.6, 9.12, 3.07], [8.1, 7.18, 1.46], [2.27, 5.72, 2.12], [7.96, 6.85, 8.97], [7.7, 5.0, 2.43], [2.0, 10.06, 6.44]], "Sc": [[3.07, 7.14, 5.01], [3.1, 1.48, 2.09], [8.2, 6.91, 4.47], [7.74, 9.7, 9.04], [5.89, 7.49, 6.99], [3.0, 3.89, 4.39], [1.68, 7.59, 7.52], [0.72, 2.88, 9.35], [1.79, 8.82, 2.29], [9.96, 5.61, 0.46], [4.88, 4.29, 7.09], [2.32, 0.01, 9.35], [10.22, 3.79, 3.43]]}}, "density": {"method": "The volume that VASP's r²SCAN gave after the learned potential's quench.", "known_error": "Against 31 measured amorphous metals it was 3% high on average, and its root-mean-square error in a change was 9%.", "g_per_cm3": 6.01}}